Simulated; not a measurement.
{"formula": "C4H6ClN3Zn", "space_group": "P2_1/c", "property": "phonon spectrum", "method": {"name": "harmonic phonons by finite displacements in r²SCAN+rVV10", "program": "The DFT code for the forces and phonopy 4.13 for the interpolation, with our own scripts for the force constants and sums", "known_error": "In our tests of r²SCAN on insulators without moments, the highest optical frequency at Γ, without any longitudinal shift, was typically 1.3% from the measured one (91 crystals) and the entropy at 298 K 1.2% (62), with nine in ten within about 6 and 4%, but one soft polar mode was 30% too low."}, "notes": ["The force constants are from frozen waves at 8 distinct wavevectors, on a superlattice that is at least 14 Å across.", "The LO–TO splitting is from Born charges and ε∞ found by perturbation theory with r²SCAN.", "The sums over the modes are given whether or not the crystal survives to each temperature, and leave out anharmonicity and thermal expansion.", "An instability between the calculated wavevectors could be missed, as could a weak one to a uniform strain.", "The Debye temperature is that of a Debye spectrum with the same mean frequency, and can lie far from the usual one, which rests on the sound waves.", "The dispersion's lines are in the reciprocal axes of the conventional cell, and run from Γ up to the wave that doubles the primitive cell. A point with * is interpolated, which is least sure for the lowest branches, and can make a real mode imaginary. At ζ = 0 the longitudinal modes have their shift for that direction. Only the lowest and the highest modes are listed, and … stands for the rest.", "Wavevectors q are in the reciprocal axes of the conventional cell.", "The remaining notes are on the crystal's structure and ground state.", "The gap in r²SCAN+rVV10 is typically 20 to 30% too narrow, by our tests."], "caution": "Some of these results are doubtful; see the notes after them.", "values": {"has_imaginary_modes": null, "highest_frequency_cm-1": 3140, "optical_frequencies_at_gamma_cm-1": [50, 52, 55, 58, 65, 74, 76, 78, 83, 98, 98, 103, 104, 107, 109, 116, 118, 120, 124, 134, 139, 140, 144, 148, 149, 149, 168, 170, 171, 173, 181, 189, 191, 197, 201, 203, 205, 212, 214, 222, 223, 225, 230, 234, 237, 237, 246, 253, 258, 260, 264, 278, 280, 322, 324, 325, 327, 346, 352, 359, 360, 375, 379, 379, 386, 493, 494, 503, 506, 637, 641, 647, 651, 692, 693, 694, 694, 701, 704, 704, 704, 795, 798, 801, 804, 1011, 1012, 1013, 1015, 1041, 1041, 1045, 1048, 1051, 1051, 1052, 1053, 1053, 1054, 1063, 1064, 1123, 1123, 1123, 1124, 1127, 1128, 1129, 1131, 1154, 1154, 1154, 1155, 1356, 1357, 1359, 1361, 1394, 1395, 1396, 1396, 1398, 1401, 1402, 1402, 1417, 1425, 1425, 1437, 1454, 1454, 1456, 1457, 1460, 1461, 1462, 1465, 1473, 1474, 1475, 1475, 1492, 1495, 1496, 1498, 1515, 1524, 1524, 1525, 1542, 1551, 1554, 1555, 3020, 3020, 3020, 3020, 3031, 3032, 3034, 3034, 3085, 3085, 3085, 3085, 3105, 3105, 3106, 3107, 3127, 3128, 3128, 3128, 3139, 3139, 3139, 3140], "frequencies_at_zone_boundary_cm-1": {"q = (0, 1/2, 1/2)": [28, 28, 44, 44, 59, 59, 64, 64, 71, 71, 83, 83, 88, 88, 102, 102, 108, 108, 118, 118, 119, 119, 134, 134, 143, 143, 145, 145, 170, 170, 174, 174, 174, 174, 185, 185, 201, 201, 202, 202, 221, 221, 224, 224, 225, 225, 233, 233, 252, 252, 252, 252, 261, 261, 275, 275, 325, 325, 325, 325, 351, 351, 357, 357, 377, 377, 386, 386, 494, 494, 504, 504, 644, 644, 644, 644, 692, 692, 694, 694, 703, 703, 704, 704, 799, 799, 800, 800, 1012, 1012, 1013, 1013, 1044, 1044, 1045, 1045, 1052, 1052, 1052, 1052, 1053, 1053, 1063, 1063, 1123, 1123, 1124, 1124, 1128, 1128, 1129, 1129, 1154, 1154, 1155, 1155, 1356, 1356, 1361, 1361, 1395, 1395, 1396, 1396, 1400, 1400, 1401, 1401, 1425, 1425, 1430, 1430, 1454, 1454, 1459, 1459, 1460, 1460, 1463, 1463, 1474, 1474, 1474, 1474, 1493, 1493, 1497, 1497, 1520, 1520, 1526, 1526, 1549, 1549, 1553, 1553, 3020, 3020, 3020, 3020, 3032, 3032, 3034, 3034, 3085, 3085, 3085, 3085, 3105, 3105, 3106, 3106, 3128, 3128, 3128, 3128, 3139, 3139, 3140, 3140], "q = (1/2, 1/2, 0)": [30, 30, 53, 53, 57, 57, 69, 69, 73, 73, 87, 87, 90, 90, 94, 94, 107, 107, 109, 109, 125, 125, 129, 129, 141, 141, 148, 148, 156, 156, 173, 173, 186, 186, 192, 192, 196, 196, 205, 205, 216, 216, 219, 219, 230, 230, 232, 232, 249, 249, 254, 254, 264, 264, 274, 274, 326, 326, 331, 331, 349, 349, 358, 358, 378, 378, 384, 384, 494, 494, 504, 504, 638, 638, 650, 650, 693, 693, 694, 694, 702, 702, 705, 705, 798, 798, 801, 801, 1011, 1011, 1014, 1014, 1041, 1041, 1047, 1047, 1051, 1051, 1052, 1052, 1053, 1053, 1064, 1064, 1122, 1122, 1124, 1124, 1127, 1127, 1130, 1130, 1154, 1154, 1155, 1155, 1357, 1357, 1361, 1361, 1394, 1394, 1397, 1397, 1400, 1400, 1402, 1402, 1424, 1424, 1429, 1429, 1454, 1454, 1458, 1458, 1461, 1461, 1464, 1464, 1472, 1472, 1476, 1476, 1493, 1493, 1498, 1498, 1517, 1517, 1527, 1527, 1547, 1547, 1554, 1554, 3020, 3020, 3020, 3020, 3032, 3032, 3034, 3034, 3085, 3085, 3085, 3085, 3105, 3105, 3106, 3106, 3128, 3128, 3128, 3128, 3139, 3139, 3140, 3140], "q = (0, 1/2, 0)": [32, 32, 51, 51, 55, 55, 62, 62, 78, 78, 82, 82, 94, 94, 96, 96, 108, 108, 111, 111, 123, 123, 133, 133, 138, 138, 149, 149, 161, 161, 170, 170, 187, 187, 191, 191, 196, 196, 207, 207, 215, 215, 220, 220, 231, 231, 233, 233, 247, 247, 253, 253, 263, 263, 276, 276, 323, 323, 326, 326, 348, 348, 360, 360, 379, 379, 387, 387, 494, 494, 504, 504, 640, 640, 649, 649, 692, 692, 694, 694, 703, 703, 705, 705, 796, 796, 802, 802, 1011, 1011, 1014, 1014, 1041, 1041, 1046, 1046, 1052, 1052, 1052, 1052, 1054, 1054, 1063, 1063, 1122, 1122, 1124, 1124, 1128, 1128, 1130, 1130, 1154, 1154, 1155, 1155, 1357, 1357, 1360, 1360, 1395, 1395, 1396, 1396, 1399, 1399, 1401, 1401, 1421, 1421, 1432, 1432, 1456, 1456, 1456, 1456, 1461, 1461, 1462, 1462, 1474, 1474, 1475, 1475, 1494, 1494, 1497, 1497, 1519, 1519, 1525, 1525, 1549, 1549, 1554, 1554, 3020, 3020, 3020, 3020, 3032, 3032, 3034, 3034, 3085, 3085, 3085, 3085, 3105, 3105, 3106, 3106, 3128, 3128, 3128, 3128, 3139, 3139, 3140, 3140], "q = (1/2, 1/2, 1/2)": [33, 33, 53, 53, 56, 56, 62, 62, 69, 69, 86, 86, 88, 88, 96, 96, 104, 104, 117, 117, 126, 126, 133, 133, 140, 140, 147, 147, 170, 170, 172, 172, 173, 173, 187, 187, 202, 202, 203, 203, 218, 218, 223, 223, 223, 223, 235, 235, 252, 252, 254, 254, 261, 261, 274, 274, 327, 327, 328, 328, 351, 351, 355, 355, 378, 378, 384, 384, 494, 494, 504, 504, 642, 642, 646, 646, 693, 693, 693, 693, 703, 703, 705, 705, 798, 798, 801, 801, 1012, 1012, 1013, 1013, 1043, 1043, 1045, 1045, 1052, 1052, 1052, 1052, 1053, 1053, 1063, 1063, 1123, 1123, 1124, 1124, 1128, 1128, 1129, 1129, 1154, 1154, 1155, 1155, 1357, 1357, 1361, 1361, 1395, 1395, 1395, 1395, 1400, 1400, 1402, 1402, 1426, 1426, 1429, 1429, 1455, 1455, 1458, 1458, 1459, 1459, 1463, 1463, 1472, 1472, 1474, 1474, 1494, 1494, 1498, 1498, 1520, 1520, 1524, 1524, 1548, 1548, 1554, 1554, 3020, 3020, 3020, 3020, 3031, 3031, 3034, 3034, 3085, 3085, 3085, 3085, 3105, 3105, 3106, 3106, 3128, 3128, 3128, 3128, 3139, 3139, 3140, 3140], "q = (1/2, 0, 0)": [34, 37, 47, 51, 54, 61, 65, 67, 69, 75, 80, 86, 88, 94, 95, 96, 105, 109, 112, 114, 127, 128, 129, 132, 132, 143, 147, 155, 156, 172, 172, 173, 173, 179, 190, 192, 195, 195, 205, 205, 214, 215, 217, 225, 231, 232, 232, 232, 242, 246, 255, 259, 260, 264, 277, 280, 323, 326, 327, 339, 345, 354, 357, 359, 372, 381, 382, 387, 493, 496, 503, 504, 638, 639, 649, 650, 692, 693, 694, 694, 703, 703, 703, 706, 798, 799, 800, 801, 1011, 1011, 1014, 1015, 1041, 1042, 1045, 1048, 1051, 1051, 1051, 1052, 1054, 1055, 1062, 1064, 1123, 1123, 1123, 1124, 1127, 1128, 1129, 1130, 1154, 1154, 1154, 1155, 1356, 1358, 1362, 1362, 1395, 1395, 1396, 1396, 1400, 1400, 1401, 1402, 1420, 1424, 1428, 1432, 1453, 1454, 1457, 1457, 1460, 1461, 1463, 1469, 1472, 1474, 1474, 1475, 1492, 1495, 1497, 1498, 1516, 1520, 1522, 1530, 1547, 1549, 1552, 1555, 3020, 3020, 3020, 3020, 3031, 3032, 3034, 3034, 3085, 3085, 3085, 3085, 3105, 3105, 3106, 3107, 3127, 3128, 3128, 3128, 3139, 3139, 3139, 3140], "q = (0, 0, 1/2)": [35, 35, 43, 43, 56, 56, 66, 66, 75, 75, 87, 87, 91, 91, 102, 102, 109, 109, 116, 116, 122, 122, 129, 129, 144, 144, 146, 146, 151, 151, 170, 170, 186, 186, 189, 189, 199, 199, 204, 204, 220, 220, 223, 223, 225, 225, 231, 231, 244, 244, 257, 257, 267, 267, 274, 274, 324, 324, 326, 326, 353, 353, 356, 356, 377, 377, 386, 386, 493, 493, 504, 504, 642, 642, 646, 646, 693, 693, 694, 694, 703, 703, 704, 704, 798, 798, 801, 801, 1012, 1012, 1013, 1013, 1043, 1043, 1045, 1045, 1051, 1051, 1052, 1052, 1054, 1054, 1063, 1063, 1122, 1122, 1124, 1124, 1128, 1128, 1129, 1129, 1154, 1154, 1155, 1155, 1356, 1356, 1362, 1362, 1394, 1394, 1396, 1396, 1401, 1401, 1402, 1402, 1423, 1423, 1432, 1432, 1453, 1453, 1458, 1458, 1460, 1460, 1463, 1463, 1474, 1474, 1475, 1475, 1493, 1493, 1498, 1498, 1518, 1518, 1527, 1527, 1547, 1547, 1555, 1555, 3020, 3020, 3020, 3020, 3032, 3032, 3034, 3034, 3085, 3085, 3085, 3085, 3105, 3105, 3106, 3106, 3128, 3128, 3128, 3128, 3139, 3139, 3140, 3140], "q = (1/2, 0, 1/2)": [42, 42, 46, 46, 58, 58, 68, 68, 80, 80, 88, 88, 91, 91, 94, 94, 103, 103, 114, 114, 128, 128, 131, 131, 140, 140, 143, 143, 151, 151, 169, 169, 188, 188, 191, 191, 200, 200, 202, 202, 218, 218, 220, 220, 226, 226, 233, 233, 244, 244, 257, 257, 268, 268, 274, 274, 325, 325, 332, 332, 350, 350, 356, 356, 375, 375, 387, 387, 494, 494, 504, 504, 644, 644, 645, 645, 692, 692, 694, 694, 702, 702, 705, 705, 799, 799, 800, 800, 1012, 1012, 1013, 1013, 1043, 1043, 1044, 1044, 1051, 1051, 1053, 1053, 1054, 1054, 1063, 1063, 1123, 1123, 1124, 1124, 1128, 1128, 1129, 1129, 1154, 1154, 1155, 1155, 1356, 1356, 1362, 1362, 1394, 1394, 1398, 1398, 1399, 1399, 1402, 1402, 1424, 1424, 1433, 1433, 1452, 1452, 1459, 1459, 1460, 1460, 1464, 1464, 1472, 1472, 1475, 1475, 1494, 1494, 1497, 1497, 1519, 1519, 1525, 1525, 1547, 1547, 1554, 1554, 3020, 3020, 3020, 3020, 3032, 3032, 3034, 3034, 3085, 3085, 3085, 3085, 3105, 3105, 3106, 3106, 3128, 3128, 3128, 3128, 3139, 3139, 3140, 3140]}, "dispersion_cm-1": {"(ζ, 0, 0)": {"ζ = 0": [0, 0, 0, 50, 52, 55, 58, 65, 74, 76, 78, 83, 98, 98, 103, 104, 107, 109, "…", 3128, 3139, 3139, 3139, 3140], "ζ = 1/4*": [21, 23, 37, 47, 51, 57, 64, 67, 76, 76, 79, 83, 86, 95, 101, "…", 3128, 3139, 3139, 3139, 3140], "ζ = 1/2": [34, 37, 47, 51, 54, 61, 65, 67, 69, 75, 80, 86, 88, 94, 95, "…", 3128, 3128, 3139, 3139, 3139, 3140]}, "(0, ζ, 0)": {"ζ = 0": [0, 0, 0, 50, 52, 55, 61, 65, 74, 76, 78, 83, 98, 98, 104, 104, 108, 109, "…", 3128, 3139, 3139, 3140, 3140], "ζ = 1/4*": [14, 31, 36, 49, 50, 57, 59, 60, 76, 78, 82, 86, 93, 95, 102, "…", 3128, 3128, 3139, 3139, 3140, 3140], "ζ = 1/2": [32, 32, 51, 51, 55, 55, 62, 62, 78, 78, 82, 82, 94, 94, 96, 96, 108, 108, 111, 111, 123, 123, 133, 133, 138, 138, 149, 149, 161, 161, "…", 3106, 3106, 3127, 3127, 3128, 3128, 3139, 3139, 3140, 3140]}, "(0, 0, ζ)": {"ζ = 0": [0, 0, 0, 50, 52, 55, 58, 65, 74, 76, 78, 83, 98, 98, 103, 107, 109, "…", 3128, 3128, 3128, 3139, 3139, 3139, 3140], "ζ = 1/4*": [20, 26, 40, 47, 47, 58, 59, 63, 74, 78, 81, 87, 94, 96, 98, "…", 3128, 3128, 3139, 3139, 3139, 3140], "ζ = 1/2": [35, 35, 43, 43, 56, 56, 66, 66, 75, 75, 87, 87, 91, 91, 102, 102, 109, 109, 115, 115, 122, 122, 129, 129, 144, 144, 146, 146, 151, 151, "…", 3106, 3106, 3128, 3128, 3128, 3128, 3139, 3139, 3140, 3140]}}, "density_of_states": {"bin_width_cm-1": 200, "percent_of_modes": [21, 17, 2, 8, 1, 16, 5, 17, 0, 0, 0, 0, 0, 0, 0, 13]}, "mean_frequency_cm-1": 1049, "mean_frequency_by_element_cm-1": {"Zn": 185, "C": 852, "N": 755, "H": 1621, "Cl": 153}, "debye_temperature_of_the_mean_frequency_K": 2012, "widest_gap_cm-1": 1465, "branch_groups": [{"branches": 56, "range_cm-1": [0, 281], "kinetic_energy_percent": {"C": 26, "H": 22, "Zn": 18, "N": 17, "Cl": 17}}, {"branches": 4, "range_cm-1": [322, 339], "kinetic_energy_percent": {"Cl": 64, "Zn": 31}}, {"branches": 4, "range_cm-1": [345, 360], "kinetic_energy_percent": {"C": 45, "N": 33, "H": 20}}, {"branches": 4, "range_cm-1": [372, 389], "kinetic_energy_percent": {"C": 38, "N": 33, "H": 20}}, {"branches": 2, "range_cm-1": [493, 496], "kinetic_energy_percent": {"N": 42, "C": 33, "H": 25}}, {"branches": 2, "range_cm-1": [503, 506], "kinetic_energy_percent": {"N": 43, "C": 33, "H": 24}}, {"branches": 4, "range_cm-1": [637, 651], "kinetic_energy_percent": {"C": 75, "H": 17}}, {"branches": 4, "range_cm-1": [692, 695], "kinetic_energy_percent": {"N": 59, "C": 31}}, {"branches": 4, "range_cm-1": [701, 706], "kinetic_energy_percent": {"C": 44, "N": 39, "H": 17}}, {"branches": 4, "range_cm-1": [795, 804], "kinetic_energy_percent": {"C": 46, "N": 40, "H": 13}}, {"branches": 4, "range_cm-1": [1011, 1015], "kinetic_energy_percent": {"H": 67, "C": 21, "N": 12}}, {"branches": 10, "range_cm-1": [1041, 1055], "kinetic_energy_percent": {"H": 60, "C": 32}}, {"branches": 2, "range_cm-1": [1062, 1064], "kinetic_energy_percent": {"H": 60, "C": 34}}, {"branches": 8, "range_cm-1": [1122, 1131], "kinetic_energy_percent": {"N": 82, "C": 14}}, {"branches": 4, "range_cm-1": [1154, 1156], "kinetic_energy_percent": {"N": 95}}, {"branches": 4, "range_cm-1": [1356, 1363], "kinetic_energy_percent": {"C": 49, "N": 34, "H": 17}}, {"branches": 8, "range_cm-1": [1393, 1403], "kinetic_energy_percent": {"H": 79, "C": 17}}, {"branches": 4, "range_cm-1": [1417, 1437], "kinetic_energy_percent": {"H": 69, "C": 23}}, {"branches": 12, "range_cm-1": [1452, 1476], "kinetic_energy_percent": {"H": 85, "C": 12}}, {"branches": 4, "range_cm-1": [1492, 1498], "kinetic_energy_percent": {"C": 69, "H": 23}}, {"branches": 4, "range_cm-1": [1515, 1531], "kinetic_energy_percent": {"C": 60, "N": 21, "H": 19}}, {"branches": 4, "range_cm-1": [1542, 1555], "kinetic_energy_percent": {"C": 61, "H": 20, "N": 19}}, {"branches": 4, "range_cm-1": [3020, 3021], "kinetic_energy_percent": {"H": 97}}, {"branches": 4, "range_cm-1": [3031, 3034], "kinetic_energy_percent": {"H": 97}}, {"branches": 4, "range_cm-1": [3085, 3085], "kinetic_energy_percent": {"H": 91}}, {"branches": 4, "range_cm-1": [3105, 3107], "kinetic_energy_percent": {"H": 91}}, {"branches": 4, "range_cm-1": [3127, 3128], "kinetic_energy_percent": {"H": 91}}, {"branches": 4, "range_cm-1": [3139, 3140], "kinetic_energy_percent": {"H": 91}}], "zero_point_energy_meV_per_atom": 195.1, "vibrational_free_energy_meV_per_atom": {"50 K": 195, "100 K": 193, "200 K": 186, "298 K": 175, "600 K": 119, "1000 K": 7}, "vibrational_entropy_J_per_K_mol_atoms": {"50 K": 1.5, "100 K": 4.2, "200 K": 9.1, "298 K": 12.9, "600 K": 22.2, "1000 K": 31.4}, "isochoric_heat_capacity_J_per_K_mol_atoms": {"50 K": 2.6, "100 K": 5.4, "200 K": 8.6, "298 K": 10.7, "600 K": 16.0, "1000 K": 19.8}, "isochoric_specific_heat_at_298_K_J_per_g_K": 0.818, "mean_on_site_force_constant_N_per_m": {"Zn": 171, "C": 844, "N": 643, "H": 224, "Cl": 70}, "rms_displacement_along_one_axis_at_298_K_Å": null, "rms_displacement_along_one_axis_at_0_K_Å": null, "rms_displacement_by_axis_at_298_K_Å": null}, "structure": {"cell": {"a": 7.356, "b": 9.218, "c": 9.758, "beta": 99.49}, "sites": [["Zn", "4e", 0.1945, 0.0575, 0.139], ["C", "4e", 0.0156, 0.6964, 0.7566], ["C", "4e", 0.1547, 0.6951, 0.8849], ["C", "4e", 0.2158, 0.2507, 0.8985], ["C", "4e", 0.3801, 0.1786, 0.4774], ["N", "4e", 0.0182, 0.6062, 0.6513], ["N", "4e", 0.1289, 0.2112, 0.2703], ["N", "4e", 0.1298, 0.1411, 0.9479], ["H", "4e", 0.2058, 0.6954, 0.4114], ["H", "4e", 0.097, 0.6526, 0.9731], ["H", "4e", 0.2714, 0.6284, 0.8686], ["H", "4e", 0.3432, 0.0788, 0.5266], ["H", "4e", 0.4457, 0.2511, 0.5589], ["H", "4e", 0.477, 0.1516, 0.4081], ["Cl", "4e", 0.4845, 0.5144, 0.6896]], "relaxed_in": "r²SCAN+rVV10", "starting_structure": "a measured one from the Crystallography Open Database"}, "ground_state": {"method": "r²SCAN+rVV10", "program": "dft", "energy_above_hull_meV_per_atom": 124, "magnetic_order": "none"}, "notes_on_the_results": {"notes": ["The optical frequencies at Γ are without the shift of the longitudinal modes, which takes none above the highest.", "The zone's boundary is listed only where a wave doubles the cell. The softest mode there has 30% of its kinetic energy on Cl, 30% on Zn, 21% on C and 15% on N. H moves furthest.", "A mode at Γ or on the zone's boundary is too soft, beside the calculation's noise, to be sure of its frequency or that it's real, so the displacements are unsettled and may be far off, and the sums at 50 to 200 K are less sure than the rest."]}, "run_times": {"this_property": ["r²SCAN+rVV10 single point, 411 runs: from 6 s (60 atoms, 16 k-points) to 58 s (120 atoms, 8 k-points) on 16 vCPUs, summing to 2.6 h.", "r²SCAN DFPT permittivity and Born charges with their ground state (60 atoms, 16 k-points, further k-points of its own for the field's response): 40 s on 16 vCPUs (Intel Xeon).", "phonopy, phonon spectrum and thermal properties from given force constants (60 atoms): 56 s on 4 vCPUs (Intel Xeon).", "phonopy, phonon density of states from given force constants (60 atoms): 6 s on 4 vCPUs (Intel Xeon).", "phonopy, phonon dispersion from given force constants (60 atoms): 4 s on 4 vCPUs (Intel Xeon).", "Together these used 43 vCPU-hours."]}}